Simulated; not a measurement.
{"formula": "Rb5KI6", "space_group": "C2/m", "property": "refractive index and optical absorption", "method": {"name": "r²SCAN+rVV10 by independent particles, moved to HSE06's gap, without excitons, local fields, phonons or spin–orbit coupling", "program": "dft", "known_error": "In our tests on 54 crystals with direct gaps over 1.2 eV, it missed the refractive index measured below the gap by 3% on average, while Abbe numbers were about a quarter too high, and absorption near the edge was often only half the measured."}, "notes": ["The onsets rest on HSE06's gap, which is too narrow in such halides, and leave out excitons, which lower a real edge and so take back part of that error. In our tests on five, that gap lay from 1.5 eV under the measured edge of absorption to 0.3 above it.", "The remaining notes are on the crystal's structure and ground state.", "The gap of a halide in r²SCAN+rVV10 is typically 25 to 35% too narrow, by our tests.", "With spin–orbit coupling a gap in r²SCAN+rVV10 is usually too narrow, so it needn't be nearer the real one than the gap without."], "caution": "Some of these results are doubtful; see the notes after them.", "values": {"refractive_index_at_long_wavelengths": 1.7, "electronic_permittivity": 2.9, "refractive_index_at_589_nm": 1.74, "birefringence_at_long_wavelengths": 0.0, "birefringence_at_589_nm": 0.0, "abbe_number": 27, "onset_of_direct_absorption_at_1_per_μm_eV": 4.95, "onset_above_band_gap_eV": 0.02, "onset_of_direct_absorption_at_10_per_μm_eV": 5.79, "direct_absorption_at_589_nm_per_μm": 0, "efficiency_of_an_ideal_solar_cell_0.5_μm_thick_by_direct_absorption_percent": 0.0}, "structure": {"cell": {"a": 8.884, "b": 15.39, "c": 8.885, "beta": 109.5}, "sites": [["Rb", "2a", 0, 0, 0], ["Rb", "4g", 0, 0.3313, 0], ["Rb", "4h", 0, 0.1662, 0.5], ["K", "2d", 0, 0.5, 0.5], ["I", "4i", 0.2561, 0, 0.7469], ["I", "8j", 0.2451, 0.3367, 0.7456]], "relaxed_in": "r²SCAN+rVV10", "starting_structure": "a calculated one from the Alexandria database"}, "ground_state": {"method": "r²SCAN+rVV10", "program": "dft", "energy_above_hull_meV_per_atom": 1, "magnetic_order": "none"}, "notes_on_the_results": {"notes": ["Every transition is moved up by 0.49 eV, which makes the least direct gap 4.93 eV, as in HSE06. That is also its band gap.", "The transition across r²SCAN+rVV10's least direct gap, at Γ, is allowed: its Kane energy 2|p|²/m is 7.97 eV, as a mean over polarisations. That is summed over the 3 transitions within about 0.03 eV of the lowest.", "Up to 12 eV, the mean ε₂, smoothed by 0.1 eV, has peaks of 5.3 at 7.0 eV and 5.6 at 8.8 eV.", "Spin–orbit coupling, which is left out, narrows the least direct gap by 0.34 eV, and may move the onsets by as much."]}, "run_times": {"this_property": ["HSE06 single point with band energies (12 atoms, 12 k-points, bands at 3 k-points): 24 s on 16 vCPUs (Intel Xeon).", "r²SCAN+rVV10 single point with independent-particle optics (12 atoms, 36 k-points, 171 bands, k·p interpolation between the k-points): 2.6 min on 4 vCPUs (Intel Xeon).", "r²SCAN+rVV10 single point with independent-particle optics (12 atoms, 36 k-points, 1 k-point for the optics, 42 empty bands): 76 s on 4 vCPUs (Intel Xeon).", "Together these used 22 vCPU-minutes."]}}